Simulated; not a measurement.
{"formula": "La3TiO6", "space_group": "Cmc2_1", "property": "band gap", "method": {"name": "HSE06, without phonons or spin–orbit coupling", "program": "dft", "known_error": "In our tests on seven magnetic oxides of Ti or V, HSE06's gap was 0.9 to 2.2 eV wider than the measured one."}, "notes": ["HSE06 can hold up moments and open a false gap in a compound that is really a metal, as many with one d electron or a mixed valence are.", "Coordinates of k are in the reciprocal axes of the conventional cell.", "The remaining notes are on the crystal's structure and ground state.", "r²SCAN+U can choose the wrong magnetic order, or give one to a crystal that really has none.", "A U can give moments to a compound with one d electron that really has none, as it does the metal SrVO₃, and VO₂, whose ions really pair."], "caution": "The crystal's structure or ground state is in some doubt; see the notes after the results.", "values": {"band_gap_eV": 1.76, "gap_type": "direct", "valence_top_at": "Γ", "conduction_bottom_at": "Γ", "least_direct_gap_eV": 1.76, "sizes_of_the_largest_moments_within_atomic_spheres_μB": {"Ti": 0.63}}, "structure": {"cell": {"a": 9.489, "b": 11.819, "c": 5.759}, "sites": [["La", "4a", 0, 0.1046, 0], ["La", "8b", 0.195, 0.3923, 0.0393], ["Ti", "4a", 0, 0.3086, 0.5741], ["O", "4a", 0, 0.282, 0.2445], ["O", "4a", 0, 0.4492, 0.749], ["O", "8b", 0.1575, 0.2431, 0.7413], ["O", "8b", 0.1586, 0.0117, 0.2724]], "relaxed_in": "r²SCAN+U (U = 1.4 eV on Ti)", "starting_structure": "a calculated one from the Alexandria database"}, "ground_state": {"method": "r²SCAN+U", "program": "dft", "energy_above_hull_meV_per_atom": 75, "band_gap_eV": 0.94, "magnetic_order": "ferromagnetic", "kind_of_order_is_decided_in_this_method": false}, "notes_on_the_results": {"notes": ["Both edges belong to the majority spin.", "The valence bands are as high at a point near k = (0, 0, 0.35), to within 0.01 eV.", "The remaining notes are on the crystal's structure and ground state.", "The magnetic order is undecided, since the lowest states are too close to rank with confidence.", "The gap depends on the order: in r²SCAN+U and on the same k-points, another state, with opposed spins and no net moment, has a gap that is 0.07 eV wider."]}, "run_times": {"this_property": ["HSE06 single point with band energies (20 atoms, 36 k-points, bands at 1 k-point, spin-polarised): 4.9 min on 16 vCPUs (AMD EPYC)."]}}